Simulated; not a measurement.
{"formula": "Ba2BiFeSe5", "space_group": "Pnma", "property": "electric field gradients and quadrupole couplings", "method": {"name": "r²SCAN+rVV10", "program": "dft", "known_error": "In our tests on 74 crystals, none a known magnet or with a U, 83 quadrupole couplings lay typically 10% from the measured ones, but small ones can be far off, and in four salts with nearly degenerate d orbitals Fe's Mössbauer splittings were mostly 1.6 to 3 times too large."}, "notes": ["The gradients are for atoms at rest. Vzz is the tensor's principal value of largest size. A coupling is the size of eQVzz/h, for the isotope's tabulated quadrupole moment Q (Stone, IAEA, INDC(NDS)-0833, 2021, and for Bi arXiv:2503.19488). A site's number counts its element's sites in the structure's order. The gradients are calculated with harder PAW data than usual, which can change the gradients at elements other than Bi by about a tenth.", "Spin–orbit coupling is left out, which can move the gradients at and beside Bi. In our tests it moved some heavy elements' by next to nothing, and Bi's in Bi₂Se₃ by over half.", "The gradients are those of the magnetic state, whose order, uneven filling of the orbitals or slight distortion can give a site a gradient or an asymmetry that the structure's symmetry forbids. Where it makes a site's atoms differ, the largest is given. An NQR line leaves out the hyperfine field of that order, which would split it.", "The remaining notes are on the crystal's structure and ground state.", "Without a U, the gap in r²SCAN+rVV10 of a compound with moments on an open d shell can be several times too narrow.", "r²SCAN+rVV10 can choose the wrong magnetic order, or give one to a crystal that really has none."], "caution": "Some of these results are doubtful; see the notes after them.", "structure": {"cell": {"a": 12.631, "b": 9.175, "c": 9.185}, "sites": [["Ba", "8d", 0.1761, 0.0089, 0.1157], ["Bi", "4c", 0.4793, 0.25, 0.9724], ["Fe", "4c", 0.4022, 0.25, 0.3293], ["Se", "4c", 0.0052, 0.25, 0.961], ["Se", "4c", 0.2199, 0.25, 0.3857], ["Se", "4c", 0.2802, 0.25, 0.8709], ["Se", "8d", 0.0585, 0.5386, 0.6851]], "relaxed_in": "r²SCAN+rVV10", "starting_structure": "a calculated one from the Materials Cloud three-dimensional crystals database, as copied in the data set Massive Atomic Diversity"}, "values": {"sites": {"Ba": {"Vzz_1e21_V_per_m2": -1.93, "asymmetry": 0.8, "isotope": "137Ba", "quadrupole_coupling_size_MHz": 11.0, "highest_NQR_line_MHz": 6.07}, "Bi": {"Vzz_1e21_V_per_m2": -34.9, "asymmetry": 0.15, "Vzz_axis": "at 13° to its shortest bond (to Se)", "isotope": "209Bi", "quadrupole_coupling_size_MHz": 356, "highest_NQR_line_MHz": 59.3}, "Fe": {"Vzz_1e21_V_per_m2": -3.17, "asymmetry": 0.55}, "Se1": {"Vzz_1e21_V_per_m2": 4.25, "asymmetry": 0.42}, "Se2": {"Vzz_1e21_V_per_m2": 7.7, "asymmetry": 0.02}, "Se3": {"Vzz_1e21_V_per_m2": 26.1, "asymmetry": 0.0}, "Se4": {"Vzz_1e21_V_per_m2": -18.2, "asymmetry": 0.88}}}, "ground_state": {"method": "r²SCAN+rVV10", "program": "dft", "energy_above_hull_meV_per_atom": 0, "magnetic_order": "antiferromagnetic"}, "notes_on_the_results": {"notes": ["By Löwdin's projections, Bi's p orbital along the axis of Vzz holds 0.83 electrons, and the two across it 0.75 each on average. These counts move charge from anions to cations, so they compare only between sites with like neighbours, and to about 0.03 electron. In our tests an imbalance of under 0.2 electron followed the gradient poorly.", "Where the asymmetry is near 1, Vzz's sign and axis say little."]}, "run_times": {"this_property": ["r²SCAN+rVV10 single point with electric field gradients (72 atoms, 16 k-points, spin-polarised, 800 eV cutoff): 9.2 min on 32 vCPUs (Intel Xeon).", "r²SCAN+rVV10 single point (72 atoms, 16 k-points, spin-polarised): 32 min on 16 vCPUs (AMD EPYC).", "Together these used 13 vCPU-hours."]}}